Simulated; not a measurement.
{"formula": "Y7InS5", "space_group": "Cmcm", "property": "relaxed structure and formation energy", "method": {"name": "r²SCAN", "program": "dft", "known_error": "On compounds other than oxides and halides in our tests, it missed measured formation enthalpies by 0.06 eV per atom and volumes by 1.6% on average. Its competing phases and elements may have used any of our builds. Put on one zero, their energies agreed within 0.13 meV per atom in nine of ten, but about one magnetic run in fifty ended in another state."}, "notes": ["A learned potential took the relaxation's first steps, and DFT finished it. No distortion of lower symmetry was looked for, except any that an order of spins or orbitals brings, so the crystal may be unstable against one.", "The hull is built from a list of measured and predicted phases of these elements, in the same method. Most of those were relaxed by a learned potential and then loosely by DFT, which in a few left the potential's cell as it was.", "In our tests the cohesive energies of 22 transition metals missed by 0.4 eV per atom on average, and a compound carries its elements' errors in proportion.", "The states at the Fermi level are averaged over about 0.1 eV.", "A label such as Y1 counts that element's sites, in the structure's order.", "The formation energy is relative to hcp Y (ferromagnetic in r²SCAN, unlike the real metal; the moments lower that metal by about 40 meV per Y atom), tetragonal In and orthorhombic S₈.", "Our list of phases has no other structure of this formula, so none was compared."], "structure": {"cell": {"a": 3.933, "b": 13.066, "c": 23.476}, "sites": [["Y", "4c", 0, 0.4843, 0.25], ["Y", "8f", 0, 0.0941, 0.6104], ["Y", "8f", 0, 0.1758, 0.172], ["Y", "8f", 0, 0.363, 0.5354], ["In", "4c", 0, 0.8019, 0.25], ["S", "4a", 0, 0, 0], ["S", "8f", 0, 0.2731, 0.0699], ["S", "8f", 0, 0.4567, 0.6387]], "relaxed_in": "r²SCAN", "before_relaxation": {"source": "a calculated one from the Alexandria database", "space_group": "Cmcm", "cell": {"a": 3.932, "b": 13.098, "c": 23.567}, "sites": [["Y", "4c", 0, 0.4856, 0.25], ["Y", "8f", 0, 0.0933, 0.6106], ["Y", "8f", 0, 0.1756, 0.1717], ["Y", "8f", 0, 0.3635, 0.5355], ["In", "4c", 0, 0.8019, 0.25], ["S", "4a", 0, 0, 0], ["S", "8f", 0, 0.2736, 0.0699], ["S", "8f", 0, 0.4561, 0.6389]]}}, "values": {"formation_energy_eV_per_atom": -1.878, "energy_above_hull_meV_per_atom": 3, "cohesive_energy_eV_per_atom": 5.42, "band_gap_eV": 0.0, "states_at_fermi_level_per_eV_per_atom": 0.51, "unenhanced_sommerfeld_coefficient_mJ_per_K2_per_mol_of_atoms": 1.2, "density_g_per_cm3": 4.94, "volume_Å3_per_atom": 23.2, "magnetic_order": "none", "dimensions_of_bonding": 3, "is_polar": false, "nearest_neighbours_Å": {"Y–S": 2.71, "Y–In": 3.09}, "neighbours": {"Y1": "2 S at 2.72 Å (147° apart), 2 In at 3.09 Å and 4 Y at 3.67 Å", "Y2": "5 S (2 at 2.74, 2 at 2.79 and 1 at 2.87 Å) and 1 In at 3.55 Å [YS₅ square pyramid]", "Y3": "3 S (1 at 2.71 and 2 at 2.73 Å), 2 In at 3.15 Å and 3 Y (1 at 3.66 and 2 at 3.67 Å)", "Y4": "6 S at 2.72 to 2.79 Å [YS₆ octahedron]", "In": "8 Y (2 at 3.09, 4 at 3.15 and 2 at 3.55 Å)", "S1": "6 Y (4 at 2.79 and 2 at 2.87 Å)", "S2": "6 Y at 2.71 to 2.79 Å", "S3": "6 Y (2 at 2.72, 2 at 2.73 and 2 at 2.74 Å)"}, "shortest_distances_of_other_pairs_Å": {"In–In": 3.93}, "lowest_mixture_of_other_formulas": [{"formula": "Y6InS4", "space_group": "Cmcm", "share_of_atoms": 0.846, "formation_energy_eV_per_atom": -1.812, "structure_is_from": "Alexandria"}, {"formula": "YS", "space_group": "Fm-3m", "share_of_atoms": 0.154, "formation_energy_eV_per_atom": -2.264, "structure_is_from": "the Materials Project"}], "energy_above_that_mixture_meV_per_atom": 3}, "notes_on_the_results": {"notes": ["Through its 2 to 6 S, each Y shares edges with 0 to 12 Y, and corners with 6 to 10 Y (Y–S–Y 85 to 180°). That count leaves out In.", "The relaxed crystal is itself among the listed phases, one from Alexandria.", "No lower state came from starting with parallel or opposed spins."]}, "run_times": {"relaxation_and_ground_state": ["The learned potential PET-MAD, first guess at the structure, which DFT may not use (26 atoms): 16 s on 4 vCPUs (Intel Xeon).", "r²SCAN single point, 2 runs (26 atoms): 18 s (54 k-points, light settings) and 81 s (20 k-points, spin-polarised) on 4 vCPUs.", "r²SCAN single point, 12 runs: from 13 s (26 atoms, 54 k-points, spin-polarised, light settings) to 2.0 min (52 atoms, 48 k-points, spin-polarised, light settings) on 16 vCPUs, summing to 7.3 min.", "r²SCAN relaxation (26 atoms, 80 k-points, 5 steps): 27 s on 16 vCPUs (AMD EPYC).", "r²SCAN single point with band energies (26 atoms, 80 k-points, bands at 90 k-points): 29 s on 16 vCPUs (AMD EPYC).", "Together these used 2.3 vCPU-hours."]}}